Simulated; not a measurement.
{"formula": "Th2CuAuAl6", "space_group": "P4mm", "property": "electric field gradients and quadrupole couplings", "method": {"name": "r²SCAN", "program": "dft", "known_error": "These runs use's own PAW data, which differ from the ground state's."}, "notes": ["The gradients are for atoms at rest. Vzz is the tensor's principal value of largest size. A coupling is the size of eQVzz/h, for the isotope's tabulated quadrupole moment Q (Stone, IAEA, INDC(NDS)-0833, 2021). A site's number counts its element's sites in the structure's order.", "Spin–orbit coupling is left out, which can move the gradients at and beside Th and Au. In our tests it moved some heavy elements' by next to nothing, and Bi's in Bi₂Se₃ by over half.", "We haven't compared a gradient at Th1 and Th2 with measurement, so the known error doesn't cover it."], "caution": "Some of these results are doubtful; see the notes after them.", "values": {"sites": {"Th1": {"Vzz_1e21_V_per_m2": 16.7, "asymmetry": 0.0, "isotope": "229Th", "quadrupole_coupling_size_MHz": 1257, "highest_NQR_line_MHz": 377}, "Th2": {"Vzz_1e21_V_per_m2": 16.0, "asymmetry": 0.0, "isotope": "229Th", "quadrupole_coupling_size_MHz": 1201, "highest_NQR_line_MHz": 360}, "Cu": {"Vzz_1e21_V_per_m2": 1.27, "asymmetry": 0.0, "isotope": "63Cu", "quadrupole_coupling_size_MHz": 6.74, "highest_NQR_line_MHz": 3.37}, "Au": {"Vzz_1e21_V_per_m2": 6.51, "asymmetry": 0.0, "Vzz_axis": "along c (towards a neighbouring Al)", "isotope": "197Au", "quadrupole_coupling_size_MHz": 86.1, "highest_NQR_line_MHz": 43.1}, "Al1": {"Vzz_1e21_V_per_m2": -0.56, "asymmetry": 0.0, "isotope": "27Al", "quadrupole_coupling_size_MHz": 1.97, "highest_NQR_line_MHz": 0.592}, "Al2": {"Vzz_1e21_V_per_m2": 0.01}, "Al3": {"Vzz_1e21_V_per_m2": 1.84, "asymmetry": 0.96, "isotope": "27Al", "quadrupole_coupling_size_MHz": 6.53, "highest_NQR_line_MHz": 1.74}, "Al4": {"Vzz_1e21_V_per_m2": 1.85, "asymmetry": 0.69, "isotope": "27Al", "quadrupole_coupling_size_MHz": 6.57, "highest_NQR_line_MHz": 1.83}}}, "structure": {"cell": {"a": 4.277, "c": 10.658}, "sites": [["Th", "1a", 0, 0, 0], ["Th", "1b", 0.5, 0.5, 0.4877], ["Cu", "1a", 0, 0, 0.3628], ["Au", "1b", 0.5, 0.5, 0.8674], ["Al", "1a", 0, 0, 0.585], ["Al", "1b", 0.5, 0.5, 0.0999], ["Al", "2c", 0.5, 0, 0.2476], ["Al", "2c", 0.5, 0, 0.7364]], "relaxed_in": "r²SCAN", "starting_structure": "a guess, made by putting other elements into another crystal's structure, and relaxing or resizing it with learned potentials"}, "ground_state": {"method": "r²SCAN", "program": "dft", "energy_above_hull_meV_per_atom": 2, "magnetic_order": "none"}, "notes_on_the_results": {"notes": ["By Löwdin's projections in the DFT code, Au's d orbitals hold 9.49 electrons, and dxy + dx²−y² − (dxz + dyz)/2 − dz² is 0.00, with z along the axis of Vzz. These counts move charge from anions to cations, so they compare only between sites with like neighbours, and to about 0.03 electron. A positive imbalance makes Vzz more positive, but uneven p orbitals, which aren't counted, often outweigh it.", "The gradient at Au is less sure than the known error says. Those of linear gold(I) were 11 to 38% too small, and those of square-planar gold(III) up to 1.9 mm/s off, most of all where the measured one is near zero.", "At Th1, Th2, Cu, Al1, Al2, Al3 and Al4, a coarser mesh of k-points may change the gradient by up to a quarter, or by 0.04 × 10²¹ V/m² where it is small.", "At Al2 the asymmetry comes out as 0.00, and 27Al's coupling and highest NQR line as 0.037 and 0.011 MHz. Only Vzz is given as a value, and it shows only that the gradient is near zero, since in a metal so small a one may be mostly the k-mesh's noise.", "Where the asymmetry is near 1, Vzz's sign and axis say little."]}, "run_times": {"this_property": ["r²SCAN single point with electric field gradients (10 atoms, 1,960 k-points): 1.9 min on 4 vCPUs (Intel Xeon).", "r²SCAN single point with electric field gradients on a coarser k-mesh as a check (10 atoms, 968 k-points): 88 s on 4 vCPUs (Intel Xeon).", "r²SCAN single point (10 atoms, 432 k-points): 46 s on 4 vCPUs (Intel Xeon).", "Together these used 16 vCPU-minutes."]}}